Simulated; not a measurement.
{"formula": "KCdPuTe3", "space_group": "Cmcm", "property": "electric field gradients and quadrupole couplings", "method": {"name": "r²SCAN+rVV10", "program": "dft", "known_error": "In our tests on 74 crystals, none a known magnet or with a U, 83 quadrupole couplings lay typically 10% from the measured ones, but small ones can be far off, and in four salts with nearly degenerate d orbitals Fe's Mössbauer splittings were mostly 1.6 to 3 times too large."}, "notes": ["The gradients are for atoms at rest. Vzz is the tensor's principal value of largest size. A coupling is the size of eQVzz/h, for the isotope's tabulated quadrupole moment Q (Stone, IAEA, INDC(NDS)-0833, 2021). A site's number counts its element's sites in the structure's order.", "Spin–orbit coupling is left out, which can move the gradients at and beside Pu and Te. In our tests it moved some heavy elements' by next to nothing, and Bi's in Bi₂Se₃ by over half.", "The gradients are those of the magnetic state, whose order, uneven filling of the orbitals or slight distortion can give a site a gradient or an asymmetry that the structure's symmetry forbids. Where it makes a site's atoms differ, the largest is given. An NQR line leaves out the hyperfine field of that order, which would split it.", "The remaining notes are on the crystal's structure and ground state.", "A partly filled 5f shell has several states in r²SCAN, and a calculation can end in one that is up to 0.1 eV per atom above the lowest, with another gap and another ranking of the magnetic orders.", "r²SCAN+rVV10 can choose the wrong magnetic order, or give one to a crystal that really has none."], "caution": "Some of these results are doubtful; see the notes after them.", "values": {"sites": {"K": {"Vzz_1e21_V_per_m2": 0.33, "asymmetry": 0.88, "Vzz_axis": "along b", "isotope": "39K", "quadrupole_coupling_size_MHz": 0.48, "highest_NQR_line_MHz": 0.269}, "Cd": {"Vzz_1e21_V_per_m2": -5.15, "asymmetry": 0.5}, "Pu": {"Vzz_1e21_V_per_m2": null}, "Te1": {"Vzz_1e21_V_per_m2": -18.7, "asymmetry": 0.73}, "Te2": {"Vzz_1e21_V_per_m2": 24.3, "asymmetry": 0.05}}}, "structure": {"cell": {"a": 4.529, "b": 15.479, "c": 11.875}, "sites": [["K", "4c", 0, 0.2455, 0.25], ["Cd", "4c", 0, 0.5356, 0.25], ["Pu", "4a", 0, 0, 0], ["Te", "4c", 0, 0.9216, 0.25], ["Te", "8f", 0, 0.3642, 0.5546]], "relaxed_in": "r²SCAN+rVV10", "starting_structure": "a calculated one from the Alexandria database"}, "ground_state": {"method": "r²SCAN+rVV10", "program": "dft", "energy_above_hull_meV_per_atom": 4, "magnetic_order": "ferromagnetic", "kind_of_order_is_decided_in_this_method": false}, "notes_on_the_results": {"notes": ["In 10²¹ V/m², Vzz comes out as +16.1 (asymmetry 0.41) at Pu. That isn't given as a value, since the f shell may be partly filled, and this calculation can't be relied on for which of its orbitals are filled.", "Where the asymmetry is near 1, Vzz's sign and axis say little.", "The remaining notes are on the crystal's structure and ground state.", "The ground state's moments on plutonium are the spins alone, without the orbital moments that spin–orbit coupling brings. The real moments on plutonium, and their order, may be quite different, or they may vanish.", "The magnetic order is undecided, since the lowest states are too close to rank with confidence.", "The gap depends on the order: in r²SCAN+rVV10 and on the same k-points, another state, with opposed spins and no net moment, has a gap that is 0.10 eV wider.", "In r²SCAN+rVV10, a gap as narrow as this crystal's is often half the real one, or less."]}, "run_times": {"this_property": ["r²SCAN+rVV10 single point with electric field gradients (12 atoms, 96 k-points, spin-polarised): 1.9 min on 16 vCPUs (Intel Xeon)."]}}